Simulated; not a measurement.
{"step": "HCHO* → HCO* + H*", "covered_by": "PF3*, 3 in the cell, or 2.9 a nm²", "face": "Ru(0001)", "about": "Part of a network of reactions for the thermal atomic layer deposition of Ru on itself. The slab was cut from the crystal at rev-vdW-DF2's lattice (a = 2.711, c = 4.276 Å), and is 6.4 Å thick, with its lowest 50% of atoms held. In rev-vdW-DF2's tests of this slab with Cl, CO and an adatom, a finer k-mesh than the energies' moved an energy of adsorption by up to 0.01 eV (0.5%), a wider cell (where the site was the same) by 0.01 eV (0.6%), and more held layers by 0.07 eV (3.3%), where the percentages are of those energies' mean size.", "method": "Plane-wave PAW DFT in our DFT code. rev-vdW-DF2 made the structures and vibrations, from starts that learned potentials proposed, and r²SCAN+rVV10, optB88-vdW and RPBE are single points on those structures. optB88-vdW is close kin to rev-vdW-DF2, so their agreement shows little. RPBE has no dispersion, so it binds large fragments too weakly, to the slab and to each other. A star marks what is adsorbed. Energies are electronic, with no zero-point energy unless they say so. PET-MAD ran with D3 dispersion. The slab is Ru64, with its lowest 32 atoms held, in a cell of 1.02 nm² by 22.5 Å, with a dipole correction. Its k-mesh is 2×2 shifted for structures and 3×3 shifted for energies, which are extrapolated from a Gaussian smearing of 0.2 eV. Each energy had a search for lower electronic states. rev-vdW-DF2's also tested for a magnet, and the other methods have spin only where it found one. In a bond or a structure the slab's atoms are marked (s) and the layer's (l), and z is from the slab's highest atom under the layer alone. Atoms count as bonded within 1.22 times the sum of their covalent radii plus 0.1 Å, and hollows of different stacking aren't told apart. Wavenumbers are with the slab held still, so by the reduced mass the stretch of a bond to one of its atoms is too low, by up to about half where that atom is much the lighter. The layer is held still too, so the stretch of a heavy atom's bond to one of its light atoms can be several times too low. The layer's copies are spectators, and whatever the equation names is added to them. Every structure has that same count, which stay whole on the slab but are arranged anew, and its energy is taken against the layer alone, as its own search arranged it, which needn't be the lowest way. What is added can squeeze the spectators into the rest of a small cell, which can cost more than on a wide face at this coverage. Only a metal atom that is added, bare or in a complex, may bond to spectators, and not if one of its ligands is their like. Any other bond to one counts as another species, and so as another step. Whether such a layer would form, or last at a process's temperature, isn't tested here. Each reactant and product is at its lowest found, in a cell of its own with the whole layer.", "the_layer_alone_in_rev-vdW-DF2": {"copies_by_their_bonds": {"P to 1 Ru": 3}}, "search": "The learned potential PET-MAD began 18 scans and 40 guesses with the bonds half made, tried tops in 64 further arrangements of the spectators, and refined the lowest. DFT tried 3 of its lowest paths, and a lower one may exist. Moves between sites, of the spectators too, are taken to be faster than the step.", "known_errors": ["Against 15 barriers of small molecules on Ru, Rh, Ir and NiAl, derived from measurements (three are those of functionals that match molecular beams, one of them RPBE), the mean absolute error was 0.41 eV (46% of the mean size) in rev-vdW-DF2, 0.50 (55%) in r²SCAN+rVV10, 0.35 (39%) in optB88-vdW and 0.16 (18%) in RPBE. On average rev-vdW-DF2 put the 7 from the gas 0.56 eV (77%) too low, the 5 splittings on the surface 0.29 eV (31%) too low and the 3 recombinations 0.28 eV (22%) too high. In rev-vdW-DF2, 29 differences between them of over 0.2 eV (0.87 on average) were 58% off, and 86% had the right sign. So rev-vdW-DF2 missed our pass mark (0.2 eV and 25%, with differences under 50% off and 85% right in sign). RPBE met it. Trends between faces are barely tested. No measured case had a halogen, a precursor or a large ligand, or was on Mo or a silicide.", "That check is of clean faces. Among spectators only two values were checked, water's binding among O on Ru and CO's barrier to burning among O on Rh (with 0.44 of a layer, against the measured 0.5), and the mean absolute error was 0.18 eV (20% of the mean size) in rev-vdW-DF2, 0.33 (37%) in r²SCAN+rVV10, 0.18 (21%) in optB88-vdW and 0.27 (30%) in RPBE. These are too few for a pass.", "A lower arrangement may exist. A fragment that is no step's reactant has seldom had such a start.", "Of 161 random states and tops on covered faces, a search twice as long from another seed found one lower by over 0.1 eV for 29 (18%), by 1.12 eV at most, and only a higher one for 25. It found one for 1 of the 2 that had none.", "In 14 random cases with no spin in the narrower cells, VASP's r²SCAN+rVV10 gave the saddles' heights over their two ends within 0.008 eV of this program's on average (1.0% of their mean size), and 0.04 eV at worst."], "outcome": "The top is a saddle that was converged on DFT's forces, with a negative curvature along its mode. DFT relaxations from its two sides gave the structures before and after it. Those could stop at 0.05 eV/Å, so either may be a shelf and no true minimum.", "top_above_the_reactants_eV": {"covered": {"rev-vdW-DF2": 0.18, "r²SCAN+rVV10": 0.15, "optB88-vdW": 0.27, "RPBE": 0.21, "range": "0.12 eV, 59% of their mean size (0.12 eV without RPBE)"}, "clean": {"rev-vdW-DF2": 0.13, "r²SCAN+rVV10": 0.1, "optB88-vdW": 0.21, "RPBE": 0.14}}, "top_above_the_free_molecule_eV": {"covered": {"rev-vdW-DF2": -1.24, "r²SCAN+rVV10": -1.5, "optB88-vdW": -1.15, "RPBE": -0.31, "range": "1.19 eV, 113% of their mean size (0.35 eV without RPBE)", "signs": "agree"}, "clean": {"rev-vdW-DF2": -1.27, "r²SCAN+rVV10": -1.51, "optB88-vdW": -1.15, "RPBE": -0.45}}, "top_above_the_products_eV": {"covered": {"rev-vdW-DF2": 0.54, "r²SCAN+rVV10": 0.54, "optB88-vdW": 0.53, "RPBE": 0.54, "range": "0.01 eV, 2% of their mean size (0.01 eV without RPBE)"}, "clean": {"rev-vdW-DF2": 0.55, "r²SCAN+rVV10": 0.6, "optB88-vdW": 0.54, "RPBE": 0.51}}, "reaction_energy_eV": {"covered": {"rev-vdW-DF2": -0.36, "r²SCAN+rVV10": -0.4, "optB88-vdW": -0.26, "RPBE": -0.33, "range": "0.14 eV, 41% of their mean size (0.14 eV without RPBE)", "signs": "agree"}, "clean": {"rev-vdW-DF2": -0.42, "r²SCAN+rVV10": -0.5, "optB88-vdW": -0.33, "RPBE": -0.37}}, "rise_of_the_top_from_the_clean_face_eV": {"rev-vdW-DF2": 0.02, "r²SCAN+rVV10": 0.01, "optB88-vdW": 0.0, "RPBE": 0.14, "range": "0.14 eV, of values near zero (0.02 eV without RPBE)", "signs": "too near zero to tell"}, "rates": {"about": "By transition-state theory, at kT/h over the highest in free energy of the top and the two sides, with no tunnelling, diffusion or count of equivalent paths. Where two fragments meet, a constant is per site, and is to be multiplied by both coverages. The adsorbate's atoms vibrate harmonically on a rigid slab, with imaginary modes and those under 50 cm⁻¹ raised to that, which understates the entropy of what is loosely bound. They leave out the layer's own vibrations and the entropy of its arrangements.", "°C": [200, 300, 400], "forward": {"rev-vdW-DF2_zero_point_change_to_the_top_eV": -0.15, "rev-vdW-DF2_prefactor_over_the_top_at_300_°C_per_s": "1.5e+13", "log10_rate_constant_per_s": {"rev-vdW-DF2": [12.7, 12.9, 13.0], "r²SCAN+rVV10": [13.0, 13.1, 13.1], "optB88-vdW": [11.8, 12.1, 12.3], "RPBE": [12.5, 12.6, 12.8], "range": [1.2, 1.0, 0.8], "range_without_RPBE": [1.2, 1.0, 0.8]}}, "backward": {"rev-vdW-DF2_zero_point_change_to_the_top_eV": 0.0, "rev-vdW-DF2_prefactor_over_the_top_at_300_°C_per_s": "1.4e+13", "log10_rate_constant_per_s": {"rev-vdW-DF2": [7.3, 8.4, 9.1], "r²SCAN+rVV10": [7.2, 8.3, 9.0], "optB88-vdW": [7.4, 8.5, 9.2], "RPBE": [7.4, 8.5, 9.2], "range": [0.2, 0.2, 0.2], "range_without_RPBE": [0.2, 0.2, 0.2]}}, "from_the_gas": {"about": "Of an ideal gas that is trapped at every collision, and then either leaves or takes this step, on 15 sites a nm². It assumes a free way to where the path begins, which may be a ready hole in the layer, so the real chance may be orders of magnitude lower.", "collisions_per_site_and_s_at_10_Pa": [15000.0, 13000.0, 12000.0], "log10_chance_per_collision_if_the_way_in_is_free": {"rev-vdW-DF2": [0.0, 0.0, 0.0], "r²SCAN+rVV10": [0.0, 0.0, 0.0], "optB88-vdW": [0.0, 0.0, 0.0], "RPBE": [-0.3, -0.7, -1.1], "range": [0.3, 0.7, 1.1], "range_without_RPBE": [0.0, 0.0, 0.0]}}}, "in_rev-vdW-DF2": {"apart": {"HCHO*": "C to 1 Ru; O to 2 Ru", "HCO*": "C to 2 Ru; O to 2 Ru", "H*": "H to 3 Ru"}, "along_the_path": {"before": {"eV_against_the_top_on_the_structures_mesh": -0.09, "parting_C1–H2_Å": 1.2, "bonded": "C to 2 Ru; H to 1 Ru; O to 1 Ru"}, "top": {"eV_against_the_top_on_the_structures_mesh": 0.0, "parting_C1–H2_Å": 1.51, "bonded": "C to 2 Ru; H to 1 Ru; O to 1 Ru"}, "after": {"eV_against_the_top_on_the_structures_mesh": -0.54, "parting_C1–H2_Å": 2.8, "bonded": "C to 2 Ru; H to 3 Ru; O to 1 Ru"}}, "at_the_top": {"bonds_to_the_slab_Å": {"C1–Ru(s)": [2.11, 2.24], "H2–Ru(s)": [1.69], "O4–Ru(s)": [2.08]}, "own_bonds_Å": {"C1–H3": 1.1, "C1–O4": 1.32}, "bader_charge_e": -0.53, "bader_charges_e": {"C1": 0.41, "H2": -0.04, "H3": 0.09, "O4": -0.99}, "work_function_eV": {"the_layer_alone": 5.68, "with_it": 5.54}, "wavenumbers_cm-1": "681i 102 187 265 376 535 612 890 1154 1222 1786 2933", "to_the_nearest_spectators_Å": ["O4–F(l) 3.12", "H3–F(l) 3.36", "O4–P(l) 3.56"], "structure_Å": "C1 0.00 0.00 1.63; H2 -1.51 -0.10 1.63; H3 0.18 -0.67 2.49; O4 0.43 1.24 1.79; Ru(s) -1.27 -0.31 -0.02; Ru(s) 1.42 -0.33 -0.06; Ru(s) 0.13 2.07 -0.08; F(l) 3.09 0.25 3.07; F(l) -0.16 -3.98 2.94; P(l) -1.41 4.27 2.19"}}, "doubts": ["The barrier to getting through the layer from the gas has no estimate here, and may be what limits this step.", "Some of these results are doubtful; see the notes after them."], "notes_on_the_results": {"doubts": ["In rev-vdW-DF2 2 of 5 starts of HCO* on the clean face didn't stay as they were. The lowest of those became CO* + H*, 1.00 eV below the given state, which may be short-lived."]}, "run_times": ["a search for a fragment's layers with the learned potential PET-MAD (96 atoms): 1,696 s on 16 vCPUs (AMD EPYC).", "anneals by molecular dynamics, and relaxations with a learned potential, and not DFT (76 atoms): 89 s on one shared H100.", "relaxations with a learned potential, and not DFT (76 atoms): 2 s on one shared H100.", "rev-vdW-DF2 relaxation of a slab in our DFT code, 4 runs (76 atoms): 71 to 138 s each on 16 vCPUs (AMD EPYC).", "rev-vdW-DF2 single point on a slab in our DFT code, with a search for lower electronic states, 3 runs (76 to 80 atoms): 54 to 321 s each on 16 vCPUs (AMD EPYC, Intel Xeon).", "a search for a fragment's poses with the learned potential PET-MAD (68 atoms): 86 s on 16 vCPUs (AMD EPYC).", "a search for a step's saddles with the learned potential PET-MAD, 2 runs (68 to 80 atoms): 425 to 753 s each on 16 vCPUs (AMD EPYC).", "a search for a fragment's poses among spectators with the learned potential PET-MAD (80 atoms): 344 s on 16 vCPUs (AMD EPYC).", "rev-vdW-DF2 search for a saddle and its ends in our DFT code, with the learned potential PET-MAD choosing the steps (80 atoms): 1,116 s on 16 vCPUs (AMD EPYC).", "r²SCAN+rVV10 single point on a slab in our DFT code, with a search for lower electronic states, 2 runs (76 to 80 atoms): 122 to 126 s each on 16 vCPUs (AMD EPYC).", "optB88-vdW single point on a slab in our DFT code, with a search for lower electronic states, 2 runs (76 to 80 atoms): 47 to 87 s each on 16 vCPUs (AMD EPYC).", "RPBE single point on a slab in our DFT code, with a search for lower electronic states, 2 runs (76 to 80 atoms): 32 to 53 s each on 16 vCPUs (AMD EPYC).", "rev-vdW-DF2 force constants of an adsorbate by finite differences in our DFT code (80 atoms): 310 s on 16 vCPUs (AMD EPYC)."]}